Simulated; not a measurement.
{"material": "amorphous As₇Sb₇Te₈₆", "nominal_atomic_percent": {"As": 7.0, "Sb": 7.0, "Te": 86.0}, "how_its_cells_were_made": "A learned potential (a NEP) cooled 6 melts of about 100 atoms (starting temperature 1200 K) at 0.7 to 2.1 K/ps, under 0.3 GPa, and another, PET-MAD, annealed them. VASP, in r²SCAN+rVV10 without spin, then relaxed each glass's atoms and volume at 0 K. The melts were cooled under a load, which was chosen to bring six trial glasses near their measured densities. So fast a quench leaves more disorder than a real glass has, and the composition may really crystallise or unmix.", "cell": "Number 5 of 6. One cell's values scatter about the glass's.", "atoms_in_the_cell": {"As": 7, "Sb": 7, "Te": 86}, "structure": {"method": "A learned potential's quench, last relaxed in r²SCAN+rVV10 by our DFT code.", "cubic_cell_side_angstrom": 15.232, "positions_angstrom": {"As": [[9.55, 0.74, 8.45], [8.99, 12.21, 2.18], [4.1, 6.55, 0.77], [3.44, 9.44, 13.27], [2.39, 9.17, 5.99], [3.58, 5.59, 7.66], [1.59, 0.13, 6.05]], "Sb": [[7.23, 4.86, 14.31], [13.51, 0.3, 13.23], [13.89, 13.22, 1.86], [11.82, 11.63, 13.58], [0.75, 12.22, 13.73], [1.41, 5.9, 4.19], [9.36, 10.25, 10.51]], "Te": [[10.09, 2.43, 0.63], [8.51, 10.04, 3.56], [5.34, 11.15, 3.26], [7.35, 6.52, 1.65], [9.71, 6.06, 11.34], [2.37, 14.49, 8.45], [4.84, 14.62, 14.85], [1.2, 2.45, 7.27], [9.5, 2.25, 4.74], [1.62, 9.56, 1.77], [12.88, 2.91, 0.13], [10.04, 7.22, 0.5], [6.37, 1.71, 7.52], [3.94, 8.17, 3.92], [9.91, 3.49, 7.81], [3.78, 11.78, 5.56], [9.92, 6.09, 5.44], [14.05, 10.27, 5.7], [5.33, 2.8, 2.07], [6.46, 14.13, 6.97], [12.24, 7.4, 8.56], [8.93, 1.47, 11.82], [7.56, 4.08, 11.35], [13.63, 5.76, 1.58], [8.0, 13.55, 9.33], [10.66, 11.58, 8.33], [6.11, 7.88, 10.98], [6.32, 7.81, 5.3], [11.33, 4.58, 13.42], [11.61, 13.78, 0.16], [11.12, 9.55, 2.67], [9.54, 0.5, 2.51], [3.92, 0.39, 4.86], [2.78, 3.36, 1.02], [3.18, 3.76, 5.69], [0.34, 14.9, 15.12], [6.71, 5.1, 5.4], [11.45, 2.64, 11.35], [14.45, 4.02, 3.91], [6.21, 4.88, 8.11], [6.73, 13.51, 2.59], [5.27, 11.22, 7.93], [14.57, 7.95, 3.19], [9.9, 4.57, 3.0], [13.82, 12.91, 11.83], [8.2, 7.53, 13.27], [12.61, 3.51, 7.43], [4.56, 5.34, 13.7], [14.26, 11.59, 8.16], [0.94, 2.07, 2.72], [6.05, 14.5, 11.1], [6.42, 1.66, 15.06], [10.06, 13.82, 11.91], [5.51, 10.45, 11.81], [1.78, 7.46, 15.17], [13.62, 4.86, 9.73], [9.8, 14.69, 6.07], [2.02, 7.09, 10.83], [11.83, 15.11, 9.41], [13.38, 0.38, 3.4], [12.66, 7.63, 14.48], [0.58, 3.87, 13.55], [10.43, 9.19, 6.92], [4.96, 1.59, 9.97], [12.68, 14.81, 5.92], [3.43, 11.28, 15.18], [2.82, 4.53, 9.92], [8.67, 11.0, 15.03], [1.19, 12.4, 3.83], [11.63, 8.68, 11.19], [5.82, 8.57, 0.44], [8.15, 8.43, 8.73], [0.13, 1.81, 11.44], [1.37, 10.08, 11.74], [2.81, 14.3, 2.62], [3.19, 0.53, 12.86], [12.67, 6.25, 5.79], [0.88, 6.84, 6.78], [13.7, 10.14, 15.22], [1.79, 11.7, 8.22], [14.99, 6.16, 12.24], [7.87, 13.23, 13.65], [12.18, 11.72, 4.16], [3.91, 8.74, 8.1], [14.91, 0.09, 8.94], [2.61, 13.25, 11.82]]}}, "density": {"method": "The volume that VASP's r²SCAN+rVV10 gave after the learned potential's quench.", "known_error": "It was about 4% under the measured density in 32 chalcogenide glasses and films.", "g_per_cm3": 5.8}, "thermal_conductivity": {"method": "Calculated by the harmonic theory of Allen and Feldman, in r²SCAN+rVV10 without spin, by our plane-wave PAW DFT code. That relaxed the cell's atoms again at its volume, to 0.003 eV/Å, and found its force constants by perturbation theory, at 300 eV and Γ. They were interpolated to 4×4×4 wavevectors, with the long-ranged forces of the Born charges. A mode's diffusivity sums its couplings to the others by the heat flux, and we gave that sum's delta function a Gaussian's standard deviation of 0.26 meV, which is four spacings of the lower half of the modes. The modes have Bose–Einstein statistics, and the structure is frozen at every temperature. Anharmonicity, the long free paths of sound waves, any electrons' heat and a film's interfaces are left out.", "known_error": "It usually reads low, and it failed its check on changes. For about 35 chalcogenide glasses and films at room temperature, it gave a median of about 0.75 of the measured value, and 0.6 to 1.15 for eight in ten. Most bulk selenides read about 0.7, as did Ge₂Sb₂Te₅, the best-measured film, while one laboratory's films and two Te-rich glasses mostly read high. It followed the changes among bulk Ge–Ga–Se glasses, but among like tellurides it did worse than assuming none. Other temperatures are unchecked, and many such glasses soften or crystallise below 600 K.", "at_300_k_w_per_m_k": 0.147, "along_x_y_and_z_at_300_k_w_per_m_k": [0.146, 0.155, 0.14], "by_temperature_w_per_m_k": {"100 K": 0.139, "150 K": 0.144, "200 K": 0.146, "250 K": 0.147, "300 K": 0.147, "400 K": 0.148, "500 K": 0.148, "600 K": 0.148}}, "dielectric_response": {"method": "Perturbation theory in r²SCAN+rVV10 by our DFT code, on one shifted k-point, with the ions' part from the harmonic modes at Γ. One soft mode can dominate that part in a cell.", "known_error": "These weren't checked against measurements, and defect levels in a quenched cell's gap can inflate them. In 99 chalcogenide cells the electronic constant was a median 6% above that of a method in VASP, and the static one 9%. In this cell, the program warned that the k-points may be too few for this response.", "electronic_dielectric_constant": 24.7, "static_dielectric_constant": 55.2, "mean_born_charges_e": {"As": 2.4, "Sb": 3.67, "Te": -0.49}}, "notes_on_the_results": {"remarks": ["2 of the 6 melts showed Bragg peaks at first, and ended amorphous only when cooled again, faster."]}, "run_times": ["r²SCAN+rVV10 relaxation, perturbation theory with a field and Allen–Feldman sums in our DFT code (100 atoms): 3,703 s on 16 vCPUs (AMD EPYC)."]}